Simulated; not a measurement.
{"material": "amorphous SiO₂/largely crystalline HfO₂ with an oxide layer of 75% Sr and 25% Nd", "family": "dipole layers between amorphous silica and largely crystalline hafnia", "design": {"dopant": "Nd", "codopant": "Sr", "share": 75}, "added_cations_1e14_per_cm2": {"Nd": 1.81, "Sr": 5.44}, "method": "Learned potentials made this structure. NEP89 quenched the two films, and PET-MAD relaxed them, and then, with every mass set to 25 u, melted the middle of the stack at 5000 K, held it at 3200 K for 4.5 ps, cooled it to 1400 K in 9 ps and then to 100 K, and relaxed it. r²SCAN in our DFT code at 500 eV (PAW, Γ point, dipole correction) then relaxed it for up to 12 steps, towards 0.12 eV/Å. Atoms tagged 0 stayed where the potentials put them, and those tagged 2 moved as one body. The undoped stacks' and crystalline oxides' values were calculated beforehand in our DFT code, with the same PAW files. A threshold shift is the vacuum step of a blank, which is the same stack with a layer of HfO₂, less this stack's. The learned potential is poor for open 4f shells, so it melted La in place of Nd, and only the DFT relaxation tells the two apart. There Nd is trivalent, with its 4f electrons held in the core, so their levels are left out of the gap.", "check_against_measurements": "This method missed its check: for six elements, differences between mean shifts were 0.32 V off, where 0.25 was allowed and predicting no change gives 0.44. That supports a large change's direction, and not its size. The other quantities are unchecked. No measured shift was compared for Nd. Measured with Sr alone, in other stacks: the most negative of five caps of unknown dose (Kirsch et al., Applied Physics Letters, 2008), whose shifts were 0.25 to 0.6 V in size (Sivasubramani et al., VLSI Symposium 2007).", "limits": "There is no silicon channel, gate metal or fixed charge, and the layer was put at the interface by hand. The potentials have no explicit long-range electrostatics. PET-MAD's energies favour large dipoles more than r²SCAN's do, so it probably exaggerates differences between layers. The slab's free faces can set its gap. The melt's height is fixed by an assumed volume for each oxide, which the added thickness mostly repeats.", "note": "This is one small glass. Its step scatters from glass to glass by 0.6 to 1.2 V, depending on the layer, so only the mean of many is a prediction. A state's shares are as our DFT code divides it among the atoms, and another division would give other shares.", "caution": "Some of these results are doubtful; see the notes after them.", "zero_of_the_shifts": "The blank only adds HfO₂ to HfO₂, which should shift nothing, yet its vacuum step lies 0.26 ± 0.05 V from that of the stack with no layer, for an unknown cause. So the zero of these shifts is unsure by about that much, and those from the blank were mostly more negative than the measured ones.", "threshold_shift_of_all_cells_V": {"mean": -0.955, "standard_error": 0.083, "cells": 128, "mean_from_the_stack_with_no_layer": -0.69}, "r2SCAN": {"vacuum_step_hafnia_less_silica_eV": -0.57, "slab_gap_eV": 3.776, "highest_filled_state_shares": {"O": 0.94, "Si": 0.0, "Hf": 0.05, "Nd": 0.0, "Sr": 0.01}, "lowest_empty_state_shares": {"O": 0.61, "Si": 0.07, "Hf": 0.03, "Nd": 0.17, "Sr": 0.12}, "threshold_shift_V": -0.314, "largest_force_left_eV_per_angstrom": 0.096, "dopants": {"Nd": {"effective_coordination_number": 3.6, "oxygen_bond_angstrom": 2.277, "share_of_its_oxygens_on_Si": 0.56, "share_of_its_oxygens_on_Hf": 0.44}, "Sr": {"effective_coordination_number": 5.1, "oxygen_bond_angstrom": 2.519, "share_of_its_oxygens_on_Si": 0.38, "share_of_its_oxygens_on_Hf": 0.67}}, "Si_O_Si_bridges": 43, "oxygens_on_one_Si": 10, "O_O_bonds": 0}, "structure_from_the_learned_potentials": {"cell_angstrom": [10.5, 10.5, 29.0], "elements": "O Si O O O O Si O O O Si O O Si O O Si Si Si O O Si O O O Si Si O Si O O O Si O O Si Si O O Si O Si O Si O O O O Si Si O O Si O O Si O O Si O O O O O O O Si O O O Si O O O Hf O O O O O Hf O O Hf O O Hf O O O Hf O O O Hf O O O Hf O Hf O O O O O O O O O O O Hf O O Hf Hf Hf O O Hf O O Hf Hf Hf Hf Hf Hf Hf O O O Hf Hf Hf O O O O O O Hf O O Nd Sr O O Sr Sr Sr O Nd O Sr O Sr O O O", "tags": "01001000101100110111010010110011010010011000100000010010000101110110111111221222111211221221211221211122211212222211212222212122211111112111121211111111111111111", "positions_angstrom": [[7.891, 5.193, 6.258], [9.364, 1.859, 10.421], [6.822, 0.282, 7.988], [1.609, 0.13, 7.938], [1.956, 1.575, 10.191], [0.536, 1.276, 5.816], [8.693, 3.921, 6.922], [8.406, 7.182, 7.959], [2.52, 9.68, 11.533], [0.491, 7.145, 7.851], [8.875, 4.677, 10.021], [7.81, 1.798, 9.847], [2.058, 3.404, 5.308], [9.74, 7.282, 8.898], [9.662, 6.069, 10.063], [6.887, 8.901, 9.992], [4.563, 2.6, 8.196], [9.982, 9.781, 15.323], [3.244, 5.137, 11.663], [7.324, 4.718, 10.628], [5.439, 8.671, 7.691], [7.245, 10.373, 13.917], [3.94, 5.146, 5.169], [1.858, 6.798, 5.578], [2.974, 5.604, 10.111], [4.308, 0.776, 5.868], [6.087, 5.768, 10.827], [0.524, 9.681, 14.087], [6.03, 9.64, 8.841], [7.02, 7.79, 5.785], [4.872, 8.721, 11.789], [4.193, 1.532, 11.9], [7.302, 1.797, 8.254], [9.826, 8.626, 9.684], [4.41, 7.724, 5.423], [0.564, 7.515, 6.255], [6.47, 8.552, 11.522], [9.622, 7.086, 5.627], [4.414, 2.258, 5.119], [3.219, 2.303, 10.912], [9.793, 0.981, 11.645], [1.221, 1.483, 8.74], [6.127, 2.892, 8.294], [3.434, 6.524, 5.905], [4.981, 4.913, 11.709], [3.928, 3.719, 7.242], [5.436, 10.142, 5.51], [4.317, 1.161, 7.459], [8.194, 6.815, 6.379], [3.628, 3.622, 5.653], [8.135, 2.38, 6.97], [2.871, 6.024, 12.899], [0.884, 2.815, 6.237], [3.536, 6.479, 7.515], [10.147, 1.509, 9.052], [1.424, 10.497, 6.316], [8.848, 4.271, 8.483], [2.868, 0.084, 5.58], [5.616, 8.594, 6.074], [5.632, 10.41, 14.348], [0.703, 9.109, 5.998], [6.732, 6.954, 11.735], [2.612, 3.599, 11.731], [4.745, 10.241, 9.714], [10.112, 3.799, 6.149], [4.101, 2.867, 9.694], [3.784, 6.607, 9.103], [1.507, 2.741, 7.753], [5.376, 6.286, 9.478], [7.321, 9.457, 12.525], [3.771, 9.265, 10.653], [3.391, 8.076, 9.614], [2.78, 6.168, 20.241], [7.618, 1.411, 13.578], [10.14, 0.668, 22.352], [8.392, 10.052, 22.065], [8.46, 4.078, 18.136], [6.64, 9.73, 23.876], [8.391, 7.328, 21.873], [8.387, 2.079, 21.865], [1.356, 4.846, 19.501], [6.252, 5.918, 16.726], [2.686, 8.817, 18.967], [4.889, 8.583, 23.454], [10.425, 3.491, 20.192], [6.857, 10.208, 20.207], [1.388, 8.584, 23.457], [1.388, 4.806, 22.067], [1.408, 6.398, 18.111], [4.889, 10.053, 22.062], [8.388, 3.33, 23.451], [6.988, 6.891, 19.598], [8.39, 4.804, 22.065], [2.977, 0.812, 20.268], [8.639, 2.779, 19.742], [3.14, 2.037, 23.821], [3.144, 7.289, 23.83], [6.824, 3.617, 20.139], [6.639, 5.917, 22.356], [4.946, 4.705, 18.736], [6.854, 5.25, 18.426], [8.495, 1.364, 18.291], [4.887, 4.805, 22.066], [6.636, 7.289, 23.824], [6.638, 2.038, 23.819], [8.052, 9.29, 18.115], [3.172, 7.431, 15.629], [4.885, 7.33, 21.87], [5.174, 1.456, 19.05], [4.887, 2.079, 21.865], [10.135, 2.036, 23.824], [1.388, 10.054, 22.064], [3.138, 0.668, 22.35], [1.386, 7.332, 21.875], [2.825, 4.501, 15.943], [8.014, 8.568, 20.019], [8.39, 8.582, 23.456], [1.962, 2.798, 16.23], [3.138, 9.73, 23.877], [1.385, 2.081, 21.867], [4.888, 3.33, 23.451], [10.141, 9.729, 23.88], [10.136, 7.287, 23.833], [1.288, 7.697, 19.796], [10.138, 5.92, 22.359], [1.322, 1.938, 19.744], [1.387, 3.332, 23.453], [6.641, 0.667, 22.349], [3.138, 5.92, 22.358], [9.946, 10.305, 18.097], [10.092, 0.912, 20.171], [2.802, 3.461, 20.091], [6.452, 1.463, 16.514], [4.848, 1.59, 15.324], [6.606, 0.273, 18.157], [4.81, 3.16, 19.962], [6.638, 4.478, 23.879], [0.372, 3.251, 15.13], [10.061, 8.794, 19.622], [10.429, 6.103, 20.271], [3.602, 1.605, 16.992], [10.138, 4.477, 23.881], [3.474, 0.131, 18.452], [3.137, 4.478, 23.881], [8.384, 9.643, 14.821], [6.206, 2.559, 12.196], [8.599, 2.68, 16.072], [2.834, 1.488, 14.638], [10.368, 8.774, 16.552], [4.25, 7.146, 18.095], [4.71, 5.511, 14.852], [0.895, 1.983, 13.225], [1.231, 3.277, 18.061], [1.353, 6.399, 15.84], [5.041, 9.581, 17.739], [3.174, 9.377, 13.965], [1.374, 0.57, 18.176], [0.115, 9.22, 11.688], [9.551, 3.457, 10.87], [9.976, 0.693, 16.15], [5.419, 3.151, 14.248]]}, "structure_after_r2SCAN": {"cell_angstrom": [10.5, 10.5, 29.0], "elements": "O Si O O O O Si O O O Si O O Si O O Si Si Si O O Si O O O Si Si O Si O O O Si O O Si Si O O Si O Si O Si O O O O Si Si O O Si O O Si O O Si O O O O O O O Si O O O Si O O O Hf O O O O O Hf O O Hf O O Hf O O O Hf O O O Hf O O O Hf O Hf O O O O O O O O O O O Hf O O Hf Hf Hf O O Hf O O Hf Hf Hf Hf Hf Hf Hf O O O Hf Hf Hf O O O O O O Hf O O Nd Sr O O Sr Sr Sr O Nd O Sr O Sr O O O", "tags": "01001000101100110111010010110011010010011000100000010010000101110110111111221222111211221221211221211122211212222211212222212122211111112111121211111111111111111", "positions_angstrom": [[7.891, 5.193, 6.258], [9.38, 1.845, 10.416], [6.822, 0.282, 7.988], [1.609, 0.13, 7.938], [1.966, 1.592, 10.18], [0.536, 1.276, 5.816], [8.693, 3.921, 6.922], [8.406, 7.182, 7.959], [2.556, 9.729, 11.489], [0.491, 7.145, 7.851], [8.886, 4.666, 10.021], [7.815, 1.802, 9.847], [2.058, 3.404, 5.308], [9.74, 7.282, 8.898], [9.661, 6.066, 10.06], [6.899, 8.889, 9.967], [4.563, 2.6, 8.196], [10.09, 9.898, 15.231], [3.243, 5.147, 11.635], [7.327, 4.698, 10.619], [5.439, 8.671, 7.691], [7.351, 10.466, 13.803], [3.94, 5.146, 5.169], [1.858, 6.798, 5.578], [2.971, 5.585, 10.072], [4.308, 0.776, 5.868], [6.09, 5.758, 10.798], [0.631, 9.841, 13.984], [6.03, 9.64, 8.841], [7.02, 7.79, 5.785], [4.908, 8.742, 11.772], [4.231, 1.549, 11.875], [7.302, 1.797, 8.254], [9.818, 8.632, 9.667], [4.41, 7.724, 5.423], [0.564, 7.515, 6.255], [6.503, 8.546, 11.502], [9.622, 7.086, 5.627], [4.414, 2.258, 5.119], [3.228, 2.317, 10.909], [9.866, 0.944, 11.594], [1.221, 1.483, 8.74], [6.127, 2.892, 8.294], [3.434, 6.524, 5.905], [4.978, 4.91, 11.662], [3.928, 3.719, 7.242], [5.436, 10.142, 5.51], [4.317, 1.161, 7.459], [8.194, 6.815, 6.379], [3.628, 3.622, 5.653], [8.135, 2.38, 6.97], [2.887, 6.095, 12.823], [0.884, 2.815, 6.237], [3.536, 6.479, 7.515], [10.143, 1.526, 9.024], [1.424, 10.497, 6.316], [8.848, 4.271, 8.483], [2.868, 0.084, 5.58], [5.616, 8.594, 6.074], [5.771, 10.562, 14.293], [0.703, 9.109, 5.998], [6.738, 6.941, 11.706], [2.623, 3.611, 11.724], [4.756, 10.251, 9.696], [10.112, 3.799, 6.149], [4.104, 2.881, 9.686], [3.797, 6.594, 9.097], [1.507, 2.741, 7.753], [5.392, 6.27, 9.443], [7.373, 9.426, 12.499], [3.8, 9.27, 10.635], [3.426, 8.068, 9.611], [3.055, 6.544, 20.066], [7.71, 1.473, 13.332], [10.408, 1.03, 22.176], [8.66, 10.414, 21.889], [8.71, 4.402, 17.96], [6.908, 10.092, 23.701], [8.659, 7.69, 21.697], [8.656, 2.44, 21.69], [1.624, 5.209, 19.352], [6.513, 6.187, 16.506], [2.929, 9.192, 18.77], [5.157, 8.944, 23.278], [10.68, 3.853, 20.041], [7.091, 10.448, 20.044], [1.657, 8.946, 23.282], [1.656, 5.168, 21.892], [1.675, 6.763, 17.969], [5.157, 10.415, 21.886], [8.657, 3.691, 23.276], [7.234, 7.21, 19.403], [8.658, 5.165, 21.89], [3.23, 1.169, 20.09], [8.896, 3.158, 19.585], [3.408, 2.399, 23.645], [3.412, 7.65, 23.654], [7.072, 3.98, 19.97], [6.907, 6.279, 22.18], [5.179, 5.036, 18.539], [7.086, 5.57, 18.228], [8.726, 1.699, 18.173], [5.155, 5.167, 21.89], [6.904, 7.651, 23.649], [6.906, 2.399, 23.643], [8.321, 9.609, 17.952], [3.458, 7.777, 15.493], [5.154, 7.692, 21.694], [5.469, 1.773, 18.919], [5.155, 2.441, 21.69], [10.404, 2.398, 23.648], [1.657, 10.416, 21.889], [3.407, 1.03, 22.174], [1.654, 7.694, 21.699], [2.907, 4.862, 15.727], [8.28, 8.861, 19.846], [8.659, 8.944, 23.28], [2.176, 3.117, 16.095], [3.406, 10.092, 23.702], [1.654, 2.443, 21.692], [5.156, 3.691, 23.275], [10.409, 10.09, 23.705], [10.405, 7.648, 23.658], [1.56, 8.062, 19.644], [10.407, 6.281, 22.183], [1.585, 2.313, 19.572], [1.656, 3.694, 23.278], [6.909, 1.028, 22.174], [3.406, 6.282, 22.182], [10.187, 10.66, 18.001], [10.37, 1.261, 19.981], [3.066, 3.816, 19.935], [6.718, 1.718, 16.341], [5.047, 1.802, 15.259], [6.858, 0.574, 18.013], [5.066, 3.505, 19.786], [6.906, 4.84, 23.703], [0.535, 3.344, 15.026], [10.33, 9.152, 19.47], [10.691, 6.481, 20.098], [3.886, 2.092, 16.92], [10.406, 4.839, 23.706], [3.716, 0.502, 18.282], [3.405, 4.84, 23.705], [8.505, 9.755, 14.712], [6.213, 2.635, 12.101], [8.802, 2.953, 15.958], [3.01, 1.617, 14.624], [10.587, 8.899, 16.411], [4.509, 7.517, 17.909], [4.86, 5.767, 14.702], [0.941, 1.861, 13.277], [1.48, 3.662, 17.916], [1.578, 6.817, 15.75], [5.258, 9.967, 17.494], [3.385, 9.642, 13.875], [1.621, 0.971, 17.945], [0.19, 9.198, 11.652], [9.561, 3.448, 10.858], [10.069, 0.833, 16.008], [5.556, 3.334, 14.13]]}, "notes_on_the_results": {"known_limit": "Where our DFT code holds a lanthanide's 4f shell in the core, it uses pslibrary's PAW files with an added f projector. That projector was set by agreement with VASP, so a repeat in VASP isn't wholly independent. "}, "run_times": ["melt and quench of 2 cells with the learned potential PET-MAD, 64 runs (161 atoms): 1,930 to 5,712 s each on 4 vCPUs (AMD EPYC, Intel Xeon).", "r²SCAN relaxation in our DFT code, 128 runs (161 atoms): 146 to 1,354 s each on 16 vCPUs (AMD EPYC, Intel Xeon).", "HSE06 single point in our DFT code, 4 runs (161 atoms): 535 to 1,103 s each on 16 vCPUs (AMD EPYC, Intel Xeon)."]}